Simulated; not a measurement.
{"series": "Capture at the levels of Ca_Ga–Mn_Ga in wurtzite GaN", "what_changes": "the charge", "about": "These values are gathered from the members' own records, and the series may have further members that aren't given here. A pair of members is compared in the methods that have both. The methods disagree on it if two put it in opposite orders, each by more than any stated margin, and it's otherwise too close to tell if one is within that margin. Signs are counted likewise. A percentage is null where the mean size is within the margin. Agreement between methods doesn't show that they're right.", "quantities": [{"quantity": "the level above the valence band, in eV", "methods_and_checks": ["DFT, in supercells of 120 to 224 sites, with the screened hybrid HSE06, r²SCAN with 1/ε∞ of exact exchange (DD-r²SCAN), the middle-range hybrid HISS and plain r²SCAN. Each has its own band edges and its own curves, along the line between the two charges' minima. A small v is a vacancy. HSE06's levels passed their lab check, missing 55 measured ones, mostly in Si, Ge and GaN, by 0.13 eV on average (10% of the gap), while HISS's and r²SCAN's failed it. HSE06's differences within a host missed by 0.14 eV, nearly their own mean size, its only three in oxides were about 0.4 eV too shallow, and no gate oxide or silicon nitride was checked."], "members": [{"member": "(+1/0)", "HISS": 0.84, "r²SCAN": 0.78}, {"member": "(0/-1)", "HSE06": 1.35, "DD-r²SCAN": 1.5, "HISS": 1.34, "r²SCAN": 1.27}, {"member": "(-1/-2)", "note": "Its own record has further notes.", "HSE06": 2.44, "DD-r²SCAN": 2.59, "HISS": 2.54, "r²SCAN": 2.22}]}, {"quantity": "the mean of the two charges' relaxation energies, in eV", "methods_and_checks": ["DFT, in supercells of 120 to 224 sites, with the screened hybrid HSE06, r²SCAN with 1/ε∞ of exact exchange (DD-r²SCAN), the middle-range hybrid HISS and plain r²SCAN. Each has its own band edges and its own curves, along the line between the two charges' minima. A small v is a vacancy. These missed their lab check: 20 in HSE06, mostly in GaN, were too large by 0.17 eV on average (53% of their mean), as an offset and not a factor, though changes within a host were good to 28%."], "members": [{"member": "(+1/0)", "HSE06": 0.7, "DD-r²SCAN": 0.7, "HISS": 0.73, "r²SCAN": 0.61}, {"member": "(0/-1)", "HSE06": 0.66, "DD-r²SCAN": 0.66, "HISS": 0.71, "r²SCAN": 0.59}, {"member": "(-1/-2)", "note": "Its own record has further notes.", "HSE06": 0.73, "DD-r²SCAN": 0.73, "HISS": 0.8, "r²SCAN": 0.64}], "agreement": {"margin": 0.03, "all methods": {"on_each_member's_sign": {"agree": 3, "disagree": 0}, "on_each_pair's_order": {"disagree": 0}}, "DD-r²SCAN against HSE06": {"on_each_member's_sign": {"agree": 3, "disagree": 0}, "on_each_pair's_order": {"disagree": 0}, "mean_difference": 0.0, "mean_absolute_difference_as_percent_of_the_mean_size": 0.0, "mean_absolute_difference_in_changes_between_members_as_percent_of_their_mean_size": 0.0}, "HISS against HSE06": {"on_each_member's_sign": {"agree": 3, "disagree": 0}, "on_each_pair's_order": {"disagree": 0}, "mean_difference": 0.05, "mean_absolute_difference_as_percent_of_the_mean_size": 7.2, "mean_absolute_difference_in_changes_between_members_as_percent_of_their_mean_size": 57.1}, "r²SCAN against HSE06": {"on_each_member's_sign": {"agree": 3, "disagree": 0}, "on_each_pair's_order": {"disagree": 0}, "mean_difference": -0.0833, "mean_absolute_difference_as_percent_of_the_mean_size": 12.0, "mean_absolute_difference_in_changes_between_members_as_percent_of_their_mean_size": 28.6}}}, {"quantity": "the classical barrier to capturing an electron, in eV, where the level is in the gap and the curves give one under 2.5", "methods_and_checks": ["DFT, in supercells of 120 to 224 sites, with the screened hybrid HSE06, r²SCAN with 1/ε∞ of exact exchange (DD-r²SCAN), the middle-range hybrid HISS and plain r²SCAN. Each has its own band edges and its own curves, along the line between the two charges' minima. A small v is a vacancy. These missed their lab check: half of 16 in HSE06 were 0.12 to 2.3 eV where the measured activation energy is under 0.09, so a high one doesn't show that the real capture is slow."], "members": [{"member": "(+1/0)", "note": "HSE06's, DD-r²SCAN's, HISS's and r²SCAN's rest on an extended curve."}, {"member": "(0/-1)", "r²SCAN": 0.09}, {"member": "(-1/-2)", "note": "Its own record has further notes.", "HSE06": 0.0, "DD-r²SCAN": 0.04}]}, {"quantity": "the classical barrier to capturing a hole, in eV, where the level is in the gap and the curves give one under 2.5", "methods_and_checks": ["DFT, in supercells of 120 to 224 sites, with the screened hybrid HSE06, r²SCAN with 1/ε∞ of exact exchange (DD-r²SCAN), the middle-range hybrid HISS and plain r²SCAN. Each has its own band edges and its own curves, along the line between the two charges' minima. A small v is a vacancy. These missed their lab check: half of 16 in HSE06 were 0.12 to 2.3 eV where the measured activation energy is under 0.09, so a high one doesn't show that the real capture is slow."], "members": [{"member": "(+1/0)", "note": "r²SCAN's rests on an extended curve.", "HSE06": 0.02, "DD-r²SCAN": 0.08, "HISS": 0.02, "r²SCAN": 0.02}, {"member": "(0/-1)", "note": "HSE06's, DD-r²SCAN's, HISS's and r²SCAN's rest on an extended curve."}, {"member": "(-1/-2)", "note": "Its own record has further notes. HSE06's, DD-r²SCAN's and r²SCAN's rest on an extended curve."}]}]}